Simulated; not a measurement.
{"material": "amorphous Ge₀.₉Si₀.₁O₂ on 4H-SiC", "family": "amorphous insulators on GaN and silicon carbide", "design": {"channel": "4H-SiC", "host": "Ge", "guest": "Si", "share": 0.1, "nitrogen": 0}, "what": "one cell of amorphous Ge₀.₉Si₀.₁O₂", "formula": "Ge34O76Si4", "method": "Quenched from the melt with the learned potential PET-MAD, which also gave the vibrations, and relaxed with its cell in r²SCAN (our DFT code). The gap with vibrations is from one snapshot, so its difference from the gap at rest is noisy. A gap is at Γ. It passes over one filled level for every 20 anions, and up to as many empty ones that are spread over fewer than ten atoms. The optical permittivity is from r²SCAN in VASP.", "check_against_measurements": {"summary": "Barriers for holes were compared with 18 photoemission values from three groups, mostly of simple oxides on GaN. A change of insulator within one group's values was 0.63 eV off, against 1.03 eV for predicting no change, but among the metal oxides alone it was hardly better than predicting no change. Barriers for electrons failed the same check (1.6 eV off, no better than no change), and oxynitrides, the interface's own dipole and the other properties are unchecked.", "properties": {"barrier for holes": {"bar": "missed, with an error in a change of 0.63 eV, where 0.5 was allowed and predicting no change gives 1.03", "least_change_taken_as_resolved": "0.65 eV"}}, "failed": {"barrier for electrons": "an error in a change of 1.63 eV, against a bar of 0.50 and 1.60 for predicting no change"}}, "known_limit": "Against 12 measured cases on GaN and SiC, ten of this method's conduction edges were within about 0.8 eV, as often high as low. MgO's was about 3 eV too low, and that of an oxide of Al and Ti 1.5 eV too high. So a change in the barrier for electrons between insulators was no better than predicting none.", "caveats": ["By our own rule, a cell is partly crystallised if its cations' strongest Bragg peak is over half a perfect crystal's. Glassy ones have 0.15 to 0.4 of it, and some lie between.", "The hybrid's gaps of these glasses can miss those of real films by about 2 eV either way. Silica's is 9.9 eV against a measured 8.9 (Afanas'ev and Stesmans, 2000), and MgO's barriers on GaN are 2.3 eV for holes and 0.1 for electrons, against a measured 1.2 and 2.8 (Supardan and colleagues, 2019)."], "quench_ps": 14.7, "partly_crystallised": false, "density_g_cm3": 3.583, "optical_permittivity_zz": 2.548, "gap_ev": {"r2scan": 4.032, "hse06": 5.264, "dielectric_dependent_pbe0": 7.569, "dielectric_dependent_pbe0_with_vibrations": 7.024}, "cations": {"Ge": {"anions_around": 4.029, "median_bond_angstrom": 1.747}, "Si": {"anions_around": 4.0, "median_bond_angstrom": 1.622}}, "largest_force_left_ev_angstrom": 0.039, "structure_from_learned_potential": {"lattice_angstrom": [[12.112, 0.0, 0.0], [0.0, 12.112, 0.0], [0.0, 0.0, 12.112]], "sites_fractional": [["O", 0.7261, 0.4316, 0.2864], ["O", 0.6921, 0.7985, 0.0487], ["O", 0.4061, 0.2802, 0.7723], ["Ge", 0.9526, 0.1716, 0.6024], ["Ge", 0.153, 0.8038, 0.1499], ["O", 0.6613, 0.6037, 0.7637], ["O", 0.3233, 0.3075, 0.221], ["Ge", 0.3265, 0.4849, 0.9106], ["Ge", 0.5589, 0.748, 0.0275], ["O", 0.0723, 0.1275, 0.2528], ["Ge", 0.3992, 0.7244, 0.8084], ["O", 0.4283, 0.0788, 0.1265], ["O", 0.6376, 0.2236, 0.215], ["Ge", 0.3407, 0.5589, 0.4654], ["Ge", 0.5051, 0.381, 0.5148], ["Ge", 0.5192, 0.0349, 0.859], ["Si", 0.7958, 0.8327, 0.9701], ["O", 0.8868, 0.6201, 0.8366], ["Ge", 0.6054, 0.3562, 0.2592], ["O", 0.0228, 0.4611, 0.7161], ["O", 0.3306, 0.277, 0.4469], ["O", 0.8216, 0.9643, 0.9751], ["Ge", 0.5591, 0.4782, 0.0314], ["Ge", 0.253, 0.345, 0.1003], ["O", 0.3034, 0.834, 0.807], ["O", 0.9975, 0.1402, 0.7373], ["O", 0.3814, 0.0551, 0.9006], ["Ge", 0.8633, 0.4257, 0.2414], ["O", 0.2188, 0.7743, 0.2761], ["Ge", 0.1201, 0.0702, 0.771], ["O", 0.2113, 0.0664, 0.0732], ["O", 0.2065, 0.1729, 0.8246], ["O", 0.8791, 0.3761, 0.8707], ["O", 0.7775, 0.2057, 0.987], ["O", 0.2022, 0.2788, 0.6255], ["Si", 0.2939, 0.35, 0.3424], ["Ge", 0.743, 0.0215, 0.5051], ["O", 0.4431, 0.6929, 0.6738], ["O", 0.0607, 0.9157, 0.1659], ["O", 0.634, 0.3677, 0.7614], ["O", 0.3172, 0.2579, 0.0045], ["O", 0.5162, 0.3644, 0.3721], ["O", 0.8848, 0.3005, 0.5986], ["Ge", 0.0623, 0.2696, 0.2587], ["O", 0.8221, 0.6606, 0.4269], ["O", 0.6864, 0.4344, 0.9827], ["O", 0.1188, 0.9702, 0.8749], ["O", 0.3882, 0.4586, 0.559], ["O", 0.7619, 0.8843, 0.4631], ["O", 0.4851, 0.8532, 0.5299], ["Si", 0.9421, 0.6059, 0.4028], ["Ge", 0.0818, 0.053, 0.129], ["O", 0.2205, 0.8518, 0.493], ["O", 0.6195, 0.039, 0.5778], ["O", 0.6154, 0.9889, 0.2211], ["O", 0.4787, 0.8394, 0.1073], ["O", 0.5306, 0.2572, 0.5836], ["O", 0.8235, 0.0825, 0.1812], ["O", 0.8769, 0.4005, 0.1009], ["Ge", 0.958, 0.4932, 0.8417], ["Ge", 0.1913, 0.8464, 0.8985], ["O", 0.0922, 0.7444, 0.8777], ["Ge", 0.5023, 0.966, 0.6162], ["O", 0.2378, 0.41, 0.8239], ["O", 0.732, 0.1092, 0.3921], ["O", 0.1576, 0.3152, 0.3642], ["O", 0.4681, 0.4544, 0.9217], ["O", 0.7592, 0.8048, 0.8442], ["O", 0.8367, 0.7452, 0.6438], ["O", 0.9906, 0.1105, 0.0326], ["O", 0.0334, 0.5362, 0.9568], ["O", 0.5914, 0.0001, 0.9789], ["Ge", 0.3338, 0.1156, 0.0232], ["Ge", 0.8017, 0.3487, 0.989], ["Ge", 0.6724, 0.4827, 0.683], ["Ge", 0.2475, 0.9818, 0.5458], ["O", 0.3107, 0.4819, 0.3462], ["O", 0.1128, 0.3293, 0.1358], ["Ge", 0.5403, 0.2624, 0.7283], ["Ge", 0.1706, 0.7448, 0.4101], ["O", 0.0497, 0.186, 0.4978], ["Ge", 0.8479, 0.0896, 0.0389], ["O", 0.9748, 0.5074, 0.4901], ["Ge", 0.0163, 0.6794, 0.983], ["O", 0.0305, 0.708, 0.4012], ["O", 0.5251, 0.4062, 0.1511], ["O", 0.5209, 0.9327, 0.7564], ["Ge", 0.7819, 0.6874, 0.7645], ["O", 0.5879, 0.1473, 0.7988], ["O", 0.3165, 0.6199, 0.8638], ["Ge", 0.2643, 0.2856, 0.755], ["O", 0.8114, 0.5054, 0.6524], ["O", 0.4473, 0.655, 0.4551], ["O", 0.5142, 0.7496, 0.8907], ["O", 0.8997, 0.7602, 0.0123], ["O", 0.6339, 0.7028, 0.5558], ["O", 0.2315, 0.0832, 0.446], ["O", 0.2192, 0.6306, 0.486], ["Ge", 0.1956, 0.2165, 0.4928], ["O", 0.5544, 0.6143, 0.0786], ["O", 0.3728, 0.0274, 0.607], ["O", 0.2398, 0.8371, 0.0365], ["Ge", 0.9295, 0.4367, 0.607], ["Ge", 0.5272, 0.9757, 0.1087], ["Ge", 0.7641, 0.7522, 0.52], ["O", 0.9326, 0.3124, 0.3005], ["O", 0.2735, 0.4761, 0.0462], ["O", 0.6111, 0.4729, 0.5536], ["Si", 0.5023, 0.7236, 0.5566], ["O", 0.8553, 0.0669, 0.581], ["O", 0.1498, 0.9988, 0.6496], ["O", 0.9315, 0.546, 0.282], ["O", 0.0827, 0.6848, 0.1124], ["Ge", 0.7008, 0.1003, 0.2535]]}, "structure_after_r2scan": {"lattice_angstrom": [[12.199, -0.126, 0.012], [-0.126, 11.995, 0.042], [0.012, 0.042, 12.032]], "sites_fractional": [["O", 0.7264, 0.4334, 0.2859], ["O", 0.6937, 0.7982, 0.0521], ["O", 0.4057, 0.2825, 0.7732], ["Ge", 0.9528, 0.1706, 0.6052], ["Ge", 0.1542, 0.8052, 0.1515], ["O", 0.6631, 0.6022, 0.7613], ["O", 0.3211, 0.3013, 0.2202], ["Ge", 0.3289, 0.4869, 0.91], ["Ge", 0.5606, 0.7476, 0.0301], ["O", 0.0652, 0.1277, 0.2558], ["Ge", 0.402, 0.73, 0.8086], ["O", 0.4271, 0.0767, 0.1297], ["O", 0.6463, 0.225, 0.2088], ["Ge", 0.3418, 0.5579, 0.4623], ["Ge", 0.5031, 0.3782, 0.5127], ["Ge", 0.5155, 0.0316, 0.8621], ["Si", 0.7967, 0.8305, 0.9713], ["O", 0.8897, 0.6225, 0.831], ["Ge", 0.6069, 0.3545, 0.2575], ["O", 0.0217, 0.4631, 0.7135], ["O", 0.3292, 0.2754, 0.4471], ["O", 0.8238, 0.9636, 0.9722], ["Ge", 0.5589, 0.4754, 0.0299], ["Ge", 0.2535, 0.3426, 0.0991], ["O", 0.3049, 0.837, 0.8071], ["O", 0.9983, 0.1376, 0.7402], ["O", 0.3787, 0.0503, 0.904], ["Ge", 0.8623, 0.428, 0.2397], ["O", 0.2214, 0.7777, 0.2776], ["Ge", 0.1199, 0.0697, 0.7742], ["O", 0.2111, 0.0719, 0.0831], ["O", 0.207, 0.1732, 0.8278], ["O", 0.874, 0.3775, 0.8667], ["O", 0.7782, 0.2028, 0.9855], ["O", 0.2016, 0.2775, 0.6267], ["Si", 0.2939, 0.3476, 0.3409], ["Ge", 0.7423, 0.0244, 0.506], ["O", 0.4446, 0.6964, 0.6736], ["O", 0.0603, 0.9141, 0.167], ["O", 0.6353, 0.3653, 0.7596], ["O", 0.3201, 0.2579, 0.0035], ["O", 0.5173, 0.357, 0.3701], ["O", 0.8853, 0.2989, 0.5985], ["Ge", 0.0602, 0.2714, 0.259], ["O", 0.8228, 0.6643, 0.4246], ["O", 0.6849, 0.4315, 0.982], ["O", 0.1203, 0.9703, 0.8806], ["O", 0.3894, 0.4581, 0.5574], ["O", 0.7572, 0.888, 0.4585], ["O", 0.4885, 0.8574, 0.5264], ["Si", 0.9408, 0.6096, 0.4], ["Ge", 0.0797, 0.0539, 0.1313], ["O", 0.2232, 0.8468, 0.5004], ["O", 0.6215, 0.0432, 0.5814], ["O", 0.6126, 0.9897, 0.2265], ["O", 0.4799, 0.8351, 0.112], ["O", 0.5256, 0.2534, 0.5834], ["O", 0.8233, 0.0774, 0.1812], ["O", 0.8754, 0.4, 0.0991], ["Ge", 0.9569, 0.4947, 0.8393], ["Ge", 0.1936, 0.8468, 0.8994], ["O", 0.0933, 0.7439, 0.8787], ["Ge", 0.5024, 0.9691, 0.6156], ["O", 0.2396, 0.4125, 0.8223], ["O", 0.7341, 0.1149, 0.3929], ["O", 0.1576, 0.3156, 0.3642], ["O", 0.4689, 0.455, 0.919], ["O", 0.7585, 0.8023, 0.8456], ["O", 0.834, 0.7518, 0.6412], ["O", 0.9913, 0.1117, 0.0329], ["O", 0.0299, 0.5355, 0.9572], ["O", 0.5892, 0.9989, 0.9818], ["Ge", 0.3336, 0.1143, 0.026], ["Ge", 0.7994, 0.3479, 0.9873], ["Ge", 0.673, 0.4817, 0.6792], ["Ge", 0.248, 0.9808, 0.549], ["O", 0.3173, 0.4803, 0.3413], ["O", 0.1135, 0.3294, 0.1347], ["Ge", 0.5378, 0.2614, 0.7285], ["Ge", 0.1723, 0.7436, 0.4115], ["O", 0.049, 0.1846, 0.4995], ["Ge", 0.8493, 0.0885, 0.0385], ["O", 0.9727, 0.5084, 0.4855], ["Ge", 0.0156, 0.6794, 0.9848], ["O", 0.0319, 0.7113, 0.4013], ["O", 0.5241, 0.4014, 0.1501], ["O", 0.5166, 0.9311, 0.7566], ["Ge", 0.7829, 0.6882, 0.7624], ["O", 0.5832, 0.1467, 0.8015], ["O", 0.3191, 0.6236, 0.8653], ["Ge", 0.2652, 0.2866, 0.7558], ["O", 0.8108, 0.5061, 0.6464], ["O", 0.4456, 0.6586, 0.4532], ["O", 0.5163, 0.753, 0.8924], ["O", 0.8991, 0.7576, 0.0134], ["O", 0.6327, 0.703, 0.5524], ["O", 0.2275, 0.0805, 0.4468], ["O", 0.2184, 0.6238, 0.4809], ["Ge", 0.194, 0.215, 0.4937], ["O", 0.5569, 0.6116, 0.079], ["O", 0.3741, 0.0294, 0.6062], ["O", 0.2419, 0.8399, 0.0384], ["Ge", 0.9283, 0.4376, 0.6045], ["Ge", 0.5253, 0.9746, 0.1133], ["Ge", 0.7624, 0.7548, 0.5165], ["O", 0.933, 0.3166, 0.3009], ["O", 0.2765, 0.4762, 0.0465], ["O", 0.6104, 0.4711, 0.5501], ["Si", 0.5031, 0.7267, 0.5546], ["O", 0.8549, 0.0644, 0.5842], ["O", 0.152, 0.9968, 0.6541], ["O", 0.9293, 0.5517, 0.2776], ["O", 0.0826, 0.6847, 0.1143], ["Ge", 0.7029, 0.1006, 0.254]]}, "run_times": ["r²SCAN and HSE06 on the channel's crystal in our DFT code (8 atoms): 8 s on 16 vCPUs (Intel Xeon).", "melt, quench and vibrations of the glass with PET-MAD, 6 runs (114 atoms): 1,705 to 5,040 s each on 4 vCPUs (AMD EPYC, Intel Xeon).", "r²SCAN relaxation of the glass in our DFT code, 6 runs (114 atoms): 172 to 354 s each on 16 vCPUs (AMD EPYC, Intel Xeon).", "levels of the glass in our DFT code, once with HSE06 and twice with dielectric-dependent PBE0, 6 runs (114 atoms): 438 to 730 s each on 16 vCPUs (AMD EPYC, Intel Xeon).", "melt and quench of the insulator on the channel with PET-MAD, 10 runs (288 atoms): 1,258 to 2,135 s each on 16 vCPUs (AMD EPYC).", "r²SCAN relaxation of the stack in our DFT code, 10 runs (384 atoms): 231 to 1,020 s each on 16 vCPUs (Intel Xeon)."]}